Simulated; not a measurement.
{"formula": "Pt2CoGa", "space_group": "P4/mmm", "property": "magnetic ground state among collinear orders", "method": {"name": "r²SCAN", "program": "dft", "known_error": "On metals of V to Ni other than oxides and halides in our tests, it told rightly whether a magnet has a net moment or is an antiferromagnet in 82 of 96, made strong magnets' net moments 14% too large on average, and gave moments to 13 of 22 that have no magnetic order. Its competing phases and elements may have used any of our builds. Put on one zero, their energies agreed within 0.13 meV per atom in nine of ten, but about one magnetic run in fifty ended in another state."}, "notes": ["The moments are spins alone, and a site's is that within a sphere whose radius is about 0.4 of its atom's shortest bond.", "The values with spin–orbit coupling rest on a further run, with no atom moved and the spins started along c. All the others leave it out.", "r²SCAN puts the magnetic metals Cr, Fe and Co too low in energy beside many of their compounds, so one that has been made can seem unstable, most of all where that element is among its competing phases.", "Plain r²SCAN's moments in the antiferromagnetic metals that we tested were about right where the measured ones are large, but 1 to 2 μB too high where those are about 2 μB or less. Plain r²SCAN also gives moments, small or large, to many metals that have no magnetic order."], "caution": "Some of these results are doubtful; see the notes after them.", "values": {"magnetic_order": "antiferromagnetic", "kind_of_order_is_decided_in_this_method": true, "net_moment_μB_per_formula_unit": 0.0, "site_moments_μB": {"Co": [2.1, -2.1]}, "with_spin_orbit": {"sizes_of_spin_moments_μB": {"Co": 2.08}}, "without_it_on_the_same_k_points": {"sizes_of_spin_moments_μB": {"Co": 2.1}}, "list_of_orders": [{"order": "the ground state's order (spins opposed in none of the Co–Co pairs at 3.64 Å and all at 3.94 Å)", "energy_meV_per_magnetic_atom": -169}, {"order": "spins opposed in all of the Co–Co pairs at 3.64 Å and none at 3.94 Å", "energy_meV_per_magnetic_atom": -124}, {"order": "spins opposed in none of the Co–Co pairs at 3.64 Å and half at 3.94 Å", "energy_meV_per_magnetic_atom": -95}, {"order": "spins opposed in all of the Co–Co pairs at 3.64 Å and all at 3.94 Å", "energy_meV_per_magnetic_atom": -62}, {"order": "parallel spins", "energy_meV_per_magnetic_atom": 0}]}, "structure": {"cell": {"a": 3.932, "c": 3.63}, "sites": [["Pt", "2e", 0, 0.5, 0.5], ["Co", "1a", 0, 0, 0], ["Ga", "1c", 0.5, 0.5, 0]], "relaxed_in": "r²SCAN", "starting_structure": "a calculated one from the Alexandria database"}, "ground_state": {"method": "r²SCAN", "program": "dft", "energy_above_hull_meV_per_atom": 28}, "notes_on_the_results": {"notes": ["By their coarse meshes of k-points, the list's energies can be several meV off.", "Spins are parallel out to 3.63 Å, and opposed in all of the Co–Co pairs at 3.93 Å and in all at 5.35 Å. The spins form alternating (110) layers, 2.8 Å apart.", "This is the lowest state found from seven collinear starts. The list's distances and energies, per Co, are from rougher runs with fewer k-points, on the structure relaxed from parallel spins. With the two compared states relaxed and with the full k-points, this state lies 172 meV per Co below parallel spins. The list leaves out further states, from −43 up."]}}